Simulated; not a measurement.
{"formula": "C15H14N2O3", "space_group": "C2/c", "property": "Bader charges", "method": {"name": "r²SCAN+rVV10, with Bader's analysis of the density", "program": "our DFT code", "known_error": "In our tests on over 100 crystals, our DFT code's and VASP's mean charges of an element differed by 0.01 e in the median, and by about 0.3 e at most, in perchlorates, where our DFT code's match a calculation with all the electrons."}, "notes": ["Sites are numbered by element in the order of the structure's list, and are given only where an element's atoms differ by 0.05 e or more.", "A Bader charge is not an oxidation state: in a salt it's usually smaller, and in an alloy it also counts how the atoms share the space.", "Our own script averages the atoms' charges, and gives any maximum of the density on a bond between two like atoms of a non-metal or metalloid to those atoms.", "The remaining notes are on the crystal's structure and ground state.", "In a crystal of molecules, the gap in r²SCAN+rVV10 was typically 35 to 45% narrower than by G₀W₀ in our tests."], "values": {"mean_charges_e": {"C": 0.35, "H": 0.07, "O": -1.21, "N": -1.29}, "charges_of_unlike_sites_e": {"C1": 1.93, "C2": -0.03, "C3": 0.34, "C4": 0.01, "C5": 1.44, "C6": -0.02, "C7": -0.04, "C8": -0.01, "H1": 0.09, "H2": 0.09, "H3": 0.06, "H4": 0.08, "H5": 0.06, "H6": 0.03, "H7": 0.04}, "mean_basin_volumes_Å3": {"C": 9.7, "H": 6.7, "O": 16.6, "N": 11.1}}, "structure": {"cell": {"a": 15.918, "b": 8.754, "c": 9.348, "beta": 102.86}, "sites": [["C", "4e", 0, 0.1263, 0.25], ["C", "8f", 0.0288, 0.3944, 0.7039], ["C", "8f", 0.0305, 0.1232, 0.7064], ["C", "8f", 0.0599, 0.2582, 0.6579], ["C", "8f", 0.1145, 0.0801, 0.1118], ["C", "8f", 0.1581, 0.229, 0.1543], ["C", "8f", 0.1721, 0.3165, 0.045], ["C", "8f", 0.1913, 0.2664, 0.3134], ["H", "8f", 0.0501, 0.5023, 0.6679], ["H", "8f", 0.105, 0.2572, 0.587], ["H", "8f", 0.1394, 0.2987, 0.3662], ["H", "8f", 0.1482, 0.2846, 0.9316], ["H", "8f", 0.2075, 0.4229, 0.0669], ["H", "8f", 0.224, 0.1685, 0.3738], ["H", "8f", 0.2368, 0.3611, 0.3242], ["O", "4e", 0, 0.2641, 0.25], ["O", "8f", 0.1337, -0.0039, 0.0203], ["N", "8f", 0.0521, 0.03, 0.187]], "relaxed_in": "r²SCAN+rVV10", "starting_structure": "a measured one from the Crystallography Open Database"}, "ground_state": {"method": "r²SCAN+rVV10", "program": "our DFT code", "energy_above_hull_meV_per_atom": 224, "magnetic_order": "none"}, "notes_on_the_results": {"notes": ["The basins leave out 2% of the cell, where the density is under 0.001 electrons per bohr³.", "The remaining notes are on the crystal's structure and ground state.", "Its volume ends 8% smaller than in the measured structure from which it began. The calculation leaves out thermal and zero-point expansion."]}, "run_times": {"this_property": ["Our DFT code, r²SCAN+rVV10 single point with Bader charges (68 atoms, 72 k-points): 25 s on 16 vCPUs (AMD EPYC)."]}}